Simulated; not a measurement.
{"material": "amorphous SiO₂/largely crystalline HfO₂ with an oxide layer of 75% Eu and 25% U", "family": "dipole layers between amorphous silica and largely crystalline hafnia", "design": {"dopant": "Eu", "codopant": "U", "share": 25}, "added_cations_1e14_per_cm2": {"Eu": 5.44, "U": 1.81}, "method": "Learned potentials made this structure. NEP89 quenched the two films, and PET-MAD relaxed them, and then, with every mass set to 25 u, melted the middle of the stack at 5000 K, held it at 3200 K for 4.5 ps, cooled it to 1400 K in 9 ps and then to 100 K, and relaxed it. r²SCAN in VASP at 420 eV (PAW, Γ point, dipole correction) then relaxed it for up to 12 steps, towards 0.12 eV/Å. Atoms tagged 0 stayed where the potentials put them, and those tagged 2 moved as one body. A threshold shift is the vacuum step of a blank, which is the same stack with a layer of HfO₂, less this stack's. The learned potential is poor for open 4f shells, so it melted Y in place of Eu, and only the DFT relaxation tells the two apart. There Eu is trivalent, with its 4f electrons held in the core, so their levels are left out of the gap. Our DFT code has no PAW file of Eu, Gd or Yb with 4f in the core, so VASP calculated these cells. The undoped ones are our DFT code's.", "check_against_measurements": "This method missed its check: for six elements, differences between mean shifts were 0.32 V off, where 0.25 was allowed and predicting no change gives 0.44. That supports a large change's direction, and not its size. The other quantities are unchecked. No measured shift was compared for Eu. No measured shift was compared for U.", "limits": "There is no silicon channel, gate metal or fixed charge, and the layer was put at the interface by hand. The potentials have no explicit long-range electrostatics. PET-MAD's energies favour large dipoles more than r²SCAN's do, so it probably exaggerates differences between layers. The slab's free faces can set its gap. The melt's height is fixed by an assumed volume for each oxide, which the added thickness mostly repeats.", "note": "This is one small glass. Its step scatters from glass to glass by 0.6 to 1.2 V, depending on the layer, so only the mean of many is a prediction. A state's shares are of its weight inside VASP's PAW spheres, and another division would give other shares.", "zero_of_the_shifts": "The blank only adds HfO₂ to HfO₂, which should shift nothing, yet its vacuum step lies 0.26 ± 0.05 V from that of the stack with no layer, for an unknown cause. So the zero of these shifts is unsure by about that much, and those from the blank were mostly more negative than the measured ones.", "threshold_shift_of_all_cells_V": {"mean": -0.337, "standard_error": 0.071, "cells": 123, "mean_from_the_stack_with_no_layer": -0.099}, "r2SCAN": {"vacuum_step_hafnia_less_silica_eV": -1.662, "slab_gap_eV": 1.935, "highest_filled_state_shares": {"Si": 0.0, "O": 0.94, "Hf": 0.0, "Eu": 0.05, "U": 0.01}, "lowest_empty_state_shares": {"Si": 0.0, "O": 0.02, "Hf": 0.0, "Eu": 0.0, "U": 0.98}, "threshold_shift_V": 0.182, "largest_force_left_eV_per_angstrom": 0.374, "dopants": {"Eu": {"effective_coordination_number": 5.08, "oxygen_bond_angstrom": 2.284, "share_of_its_oxygens_on_Si": 0.26, "share_of_its_oxygens_on_Hf": 0.57}, "U": {"effective_coordination_number": 4.37, "oxygen_bond_angstrom": 1.996, "share_of_its_oxygens_on_Si": 0.3, "share_of_its_oxygens_on_Hf": 0.3}}, "Si_O_Si_bridges": 44, "oxygens_on_one_Si": 8, "O_O_bonds": 0}, "structure_from_the_learned_potentials": {"cell_angstrom": [10.5, 10.5, 30.0], "elements": "Si O Si O O O O O O Si O O Si O O O Si O O O Si O O O Si O O O O O Si O Si Si Si Si Si Si O O O O O Si Si O O O Si O O Si O Si Si O O Si O Si O O O O Si O O O O O Si O O Hf O O O O O O O O Hf Hf O Hf O O Hf O O O O O O O O O Hf Hf Hf Hf Hf Hf Hf O Hf O O O O O Hf Hf Hf Hf O O O Hf O O O Hf O O O Hf O O O O O Hf Hf O O O O Hf O Hf O O O O O Eu Eu O O O O Eu O Eu O O O U O Eu U O O Eu O", "tags": "00101001100001000111111100000101000011100011011011010110011001000110111021122122111211212121211222121211122111121121221122221122221212211212122111111111111111111111111", "positions_angstrom": [[4.132, 8.754, 6.074], [2.688, 8.373, 5.372], [8.147, 9.853, 12.178], [7.721, 10.191, 6.435], [8.972, 8.471, 11.987], [3.812, 10.216, 6.682], [1.936, 1.716, 6.193], [4.154, 3.193, 10.327], [6.843, 10.085, 11.213], [5.612, 3.394, 6.786], [0.353, 2.418, 8.282], [10.269, 0.332, 6.788], [8.254, 7.881, 8.61], [9.327, 2.928, 10.447], [8.756, 3.938, 8.045], [3.432, 5.638, 8.492], [9.342, 2.672, 8.876], [2.058, 1.893, 10.807], [3.872, 9.045, 12.511], [6.54, 2.197, 10.598], [3.935, 7.729, 11.634], [1.845, 4.369, 12.164], [8.233, 2.813, 12.872], [1.438, 6.19, 10.14], [0.407, 1.832, 6.744], [3.043, 1.366, 8.462], [9.001, 9.326, 8.592], [4.945, 4.82, 6.363], [0.233, 7.231, 5.694], [8.779, 7.198, 14.393], [9.237, 6.753, 6.132], [3.43, 7.847, 10.063], [8.638, 3.799, 6.418], [2.546, 6.866, 9.117], [3.883, 5.871, 6.937], [1.753, 7.31, 6.22], [1.492, 5.932, 11.753], [8.231, 2.503, 14.455], [4.476, 0.588, 10.409], [9.83, 2.774, 5.917], [2.514, 5.866, 6.042], [5.71, 3.415, 8.39], [0.241, 2.407, 12.562], [1.75, 2.722, 12.163], [7.04, 8.724, 6.216], [6.328, 4.877, 10.495], [2.528, 0.306, 15.662], [8.46, 1.379, 8.398], [5.73, 3.47, 9.989], [8.887, 10.211, 16.179], [4.424, 7.41, 6.962], [9.111, 7.072, 12.826], [5.634, 8.903, 5.412], [6.805, 6.333, 11.043], [9.321, 2.156, 11.864], [9.16, 6.843, 7.755], [8.917, 5.226, 5.704], [3.437, 1.752, 9.97], [7.694, 7.167, 9.949], [3.354, 1.25, 6.894], [6.888, 8.104, 7.738], [0.081, 6.392, 12.443], [7.098, 3.296, 6.121], [4.581, 2.198, 6.382], [8.854, 0.055, 7.548], [5.329, 1.578, 20.732], [5.396, 1.2, 12.788], [1.863, 7.658, 7.839], [7.85, 6.109, 12.289], [5.46, 7.088, 11.568], [5.827, 0.871, 11.303], [8.114, 7.74, 5.47], [9.218, 1.546, 24.573], [6.749, 1.42, 19.303], [8.153, 5.161, 20.941], [6.409, 1.543, 24.624], [9.218, 5.048, 24.571], [8.068, 1.505, 20.996], [1.479, 3.294, 22.812], [3.974, 8.544, 24.574], [5.785, 7.092, 19.49], [0.039, 1.591, 20.324], [9.523, 7.39, 17.21], [0.013, 10.292, 24.2], [0.601, 1.314, 17.123], [4.054, 3.167, 20.395], [3.969, 1.55, 24.569], [8.279, 10.309, 19.009], [7.846, 1.545, 23.101], [5.296, 4.82, 20.42], [4.01, 6.793, 22.615], [7.679, 9.886, 13.725], [9.224, 8.546, 24.574], [10.429, 3.84, 18.653], [9.468, 5.688, 16.417], [3.966, 5.048, 24.575], [6.408, 5.044, 24.625], [4.004, 3.301, 22.615], [6.894, 5.172, 19.274], [5.263, 6.794, 24.2], [7.105, 8.584, 19.12], [2.597, 5.046, 23.099], [9.457, 3.28, 20.408], [9.603, 6.837, 20.547], [4.11, 6.62, 20.489], [6.729, 3.295, 22.811], [0.016, 6.795, 24.196], [2.889, 6.584, 18.914], [0.511, 9.707, 14.058], [6.897, 1.718, 14.905], [0.146, 8.728, 20.34], [9.255, 3.293, 22.617], [1.494, 5.014, 19.307], [6.017, 3.061, 16.476], [7.846, 5.045, 23.1], [3.981, 10.468, 20.47], [9.258, 10.293, 22.616], [1.159, 5.045, 24.622], [7.504, 8.16, 17.041], [9.54, 10.455, 20.565], [1.158, 1.544, 24.628], [6.415, 8.546, 24.626], [6.732, 10.294, 22.808], [5.258, 3.295, 24.198], [2.841, 1.562, 21.026], [5.276, 9.767, 15.376], [6.734, 6.796, 22.814], [5.266, 10.293, 24.199], [1.482, 10.295, 22.812], [4.008, 10.291, 22.617], [0.182, 5.081, 20.841], [9.258, 6.796, 22.614], [5.141, 2.7, 18.466], [2.601, 8.546, 23.1], [2.595, 1.545, 23.101], [5.681, 9.956, 19.388], [2.829, 5.011, 20.978], [1.485, 6.796, 22.806], [6.563, 4.941, 17.341], [0.009, 3.293, 24.2], [9.136, 0.568, 11.748], [7.85, 8.545, 23.102], [1.165, 8.543, 24.623], [3.198, 8.525, 20.833], [8.069, 8.457, 20.945], [2.919, 10.45, 18.769], [2.655, 3.414, 18.95], [10.258, 3.591, 16.498], [3.848, 0.226, 13.823], [1.858, 3.757, 16.075], [7.788, 3.257, 19.162], [2.74, 2.234, 13.334], [9.66, 1.948, 14.969], [2.864, 1.829, 17.396], [5.436, 4.594, 15.034], [1.779, 8.534, 18.817], [8.048, 3.794, 15.432], [6.748, 1.181, 17.265], [8.341, 6.791, 18.932], [0.505, 0.119, 15.614], [2.849, 6.654, 12.326], [3.401, 3.923, 14.597], [7.073, 10.128, 15.731], [0.533, 8.709, 16.97], [4.29, 2.352, 15.818], [7.278, 5.819, 15.374], [0.307, 6.699, 18.74]]}, "structure_after_r2SCAN": {"cell_angstrom": [10.5, 10.5, 30.0], "elements": "Si O Si O O O O O O Si O O Si O O O Si O O O Si O O O Si O O O O O Si O Si Si Si Si Si Si O O O O O Si Si O O O Si O O Si O Si Si O O Si O Si O O O O Si O O O O O Si O O Hf O O O O O O O O Hf Hf O Hf O O Hf O O O O O O O O O Hf Hf Hf Hf Hf Hf Hf O Hf O O O O O Hf Hf Hf Hf O O O Hf O O O Hf O O O Hf O O O O O Hf Hf O O O O Hf O Hf O O O O O Eu Eu O O O O Eu O Eu O O O U O Eu U O O Eu O", "tags": "00101001100001000111111100000101000011100011011011010110011001000110111021122122111211212121211222121211122111121121221122221122221212211212122111111111111111111111111", "positions_angstrom": [[4.132, 8.754, 6.074], [2.688, 8.373, 5.372], [8.066, 9.89, 12.255], [7.721, 10.191, 6.435], [9.0, 8.594, 11.984], [3.812, 10.216, 6.682], [1.936, 1.716, 6.193], [4.175, 3.218, 10.323], [6.822, 10.092, 11.22], [5.612, 3.394, 6.786], [0.353, 2.418, 8.282], [10.269, 0.332, 6.788], [8.254, 7.881, 8.61], [9.344, 2.915, 10.45], [8.756, 3.938, 8.045], [3.432, 5.638, 8.492], [9.342, 2.672, 8.876], [2.135, 1.873, 10.869], [3.935, 8.988, 12.535], [6.561, 2.232, 10.646], [3.963, 7.7, 11.62], [1.808, 4.374, 12.098], [8.437, 3.191, 12.918], [1.433, 6.198, 10.113], [0.407, 1.832, 6.744], [3.043, 1.366, 8.462], [9.001, 9.326, 8.592], [4.945, 4.82, 6.363], [0.233, 7.231, 5.694], [8.991, 7.346, 14.34], [9.237, 6.753, 6.132], [3.441, 7.84, 10.063], [8.638, 3.799, 6.418], [2.546, 6.866, 9.117], [3.883, 5.871, 6.937], [1.753, 7.31, 6.22], [1.508, 5.934, 11.713], [8.444, 2.88, 14.501], [4.511, 0.616, 10.408], [9.83, 2.774, 5.917], [2.514, 5.866, 6.042], [5.71, 3.415, 8.39], [0.315, 2.326, 12.545], [1.809, 2.741, 12.196], [7.04, 8.724, 6.216], [6.388, 4.877, 10.511], [2.735, 0.622, 15.884], [8.46, 1.379, 8.398], [5.756, 3.488, 9.989], [9.099, 10.495, 15.825], [4.424, 7.41, 6.962], [9.181, 7.167, 12.771], [5.634, 8.903, 5.412], [6.843, 6.342, 11.05], [9.342, 2.272, 11.927], [9.16, 6.843, 7.755], [8.917, 5.226, 5.704], [3.465, 1.77, 9.963], [7.714, 7.182, 9.958], [3.354, 1.25, 6.894], [6.888, 8.104, 7.738], [0.115, 6.454, 12.372], [7.098, 3.296, 6.121], [4.581, 2.198, 6.382], [8.854, 0.055, 7.548], [5.78, 2.012, 20.799], [5.404, 1.205, 12.822], [1.863, 7.658, 7.839], [7.887, 6.216, 12.31], [5.477, 7.057, 11.564], [5.838, 0.901, 11.323], [8.114, 7.74, 5.47], [9.686, 1.984, 24.636], [7.176, 1.852, 19.358], [8.586, 5.585, 21.008], [6.877, 1.982, 24.687], [9.687, 5.486, 24.634], [8.501, 1.935, 21.057], [1.947, 3.733, 22.875], [4.442, 8.982, 24.638], [6.213, 7.535, 19.61], [0.46, 2.001, 20.41], [9.83, 7.765, 17.321], [0.481, 10.731, 24.263], [0.746, 1.638, 17.216], [4.512, 3.601, 20.477], [4.437, 1.989, 24.632], [8.696, 10.738, 19.06], [8.314, 1.984, 23.164], [5.719, 5.26, 20.486], [4.478, 7.232, 22.678], [7.49, 9.797, 13.782], [9.693, 8.985, 24.637], [10.905, 4.234, 18.79], [9.682, 6.085, 16.521], [4.434, 5.486, 24.638], [6.876, 5.482, 24.688], [4.472, 3.74, 22.678], [7.304, 5.607, 19.359], [5.731, 7.233, 24.263], [7.511, 9.031, 19.217], [3.066, 5.484, 23.162], [9.89, 3.697, 20.493], [10.028, 7.258, 20.624], [4.531, 7.063, 20.565], [7.197, 3.733, 22.874], [0.484, 7.233, 24.259], [3.308, 7.015, 18.993], [1.146, 10.157, 14.035], [7.126, 2.011, 14.875], [0.544, 9.146, 20.387], [9.723, 3.732, 22.68], [1.929, 5.464, 19.416], [6.263, 3.446, 16.567], [8.314, 5.484, 23.163], [4.425, 10.901, 20.556], [9.726, 10.732, 22.679], [1.628, 5.484, 24.685], [7.832, 8.592, 17.136], [9.942, 10.877, 20.628], [1.627, 1.982, 24.691], [6.883, 8.985, 24.689], [7.2, 10.732, 22.871], [5.726, 3.734, 24.261], [3.297, 2.01, 21.093], [5.369, 10.12, 15.597], [7.202, 7.234, 22.877], [5.734, 10.732, 24.262], [1.95, 10.734, 22.875], [4.477, 10.73, 22.68], [0.613, 5.535, 20.935], [9.727, 7.235, 22.677], [5.583, 3.103, 18.572], [3.069, 8.984, 23.164], [3.063, 1.984, 23.164], [6.108, 10.393, 19.487], [3.266, 5.467, 21.066], [1.953, 7.235, 22.869], [6.839, 5.316, 17.473], [0.477, 3.732, 24.264], [8.946, 0.725, 12.023], [8.319, 8.984, 23.165], [1.634, 8.982, 24.686], [3.642, 8.959, 20.923], [8.506, 8.912, 21.021], [3.346, 10.877, 18.886], [3.135, 3.934, 19.039], [10.44, 3.965, 16.636], [3.777, 0.22, 13.832], [2.062, 4.055, 16.132], [8.242, 3.688, 19.215], [2.797, 2.359, 13.414], [9.888, 2.352, 15.016], [3.048, 2.24, 17.564], [5.627, 4.92, 15.16], [2.176, 8.973, 18.82], [8.201, 4.137, 15.512], [7.113, 1.555, 17.292], [8.725, 7.232, 19.034], [0.737, 0.502, 15.635], [2.885, 6.61, 12.306], [3.602, 4.153, 14.598], [7.209, 10.484, 15.739], [0.765, 9.143, 16.99], [4.534, 2.71, 15.986], [7.432, 6.243, 15.472], [0.686, 7.085, 18.776]]}, "run_times": ["melt and quench of 2 cells with the learned potential PET-MAD, 64 runs (167 atoms): 3,577 to 6,317 s each on 4 vCPUs (AMD EPYC, Intel Xeon).", "r²SCAN relaxation in VASP, 128 runs (167 atoms): 1,064 to 16,756 s each on 16 vCPUs (AMD EPYC, Intel Xeon).", "HSE06 single point in VASP, 4 runs (167 atoms): 1,799 to 2,546 s each on 16 vCPUs (AMD EPYC)."]}